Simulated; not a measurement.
{"material": "amorphous Sn₅₂Ge₃₀In₁₈ oxide", "nominal_atomic_percent": {"Ge": 10.31, "In": 6.19, "O": 65.64, "Sn": 17.87}, "how_its_cells_were_made": "The learned potential PET-MAD-S 1.6 cooled 6 melts of about 98 atoms (starting temperature 3400 to 4100 K) at 76 to 91 K/ps, with its pressure corrected to DFT's, to 45% of their starting temperature, and then to 300 K in a few ps. VASP, in r²SCAN+rVV10 without spin, then relaxed each glass's atoms and volume at 0 K. Springs kept the hot anions from pairing. So fast a quench leaves more disorder than a real glass has, and the composition may really crystallise or unmix.", "cell": "Number 6 of 6. One cell's values scatter about the glass's.", "atoms_in_the_cell": {"Ge": 10, "In": 6, "O": 63, "Sn": 17}, "structure": {"method": "A learned potential's quench, last relaxed in r²SCAN+rVV10 by our DFT code.", "cubic_cell_side_angstrom": 10.737, "positions_angstrom": {"Ge": [[5.32, 2.19, 7.04], [10.05, 8.33, 6.43], [1.78, 5.94, 3.43], [8.37, 7.96, 2.28], [1.0, 4.42, 8.62], [0.66, 9.23, 1.31], [8.39, 3.1, 5.31], [2.58, 1.63, 8.84], [10.31, 2.35, 1.85], [5.96, 4.57, 5.21]], "In": [[7.43, 0.16, 1.43], [9.53, 10.68, 3.92], [8.31, 9.96, 8.55], [8.09, 5.2, 10.62], [5.59, 5.9, 8.58], [9.08, 2.09, 9.76]], "O": [[9.22, 6.53, 9.46], [8.74, 6.39, 1.54], [3.1, 1.48, 2.23], [6.12, 2.01, 8.55], [8.87, 6.97, 6.45], [2.35, 9.7, 0.41], [2.33, 5.49, 5.11], [9.15, 1.1, 7.89], [0.08, 5.94, 3.79], [3.55, 7.95, 5.94], [4.92, 9.27, 10.68], [5.52, 0.59, 6.24], [1.27, 5.5, 10.09], [2.47, 4.78, 2.26], [10.38, 9.36, 10.58], [7.33, 10.45, 3.52], [7.7, 4.16, 4.01], [8.92, 9.3, 5.47], [7.36, 4.9, 8.45], [9.69, 9.02, 2.52], [6.31, 6.11, 6.02], [4.47, 3.74, 1.09], [7.95, 0.32, 10.19], [0.98, 3.19, 6.97], [0.33, 5.86, 7.61], [3.62, 10.1, 8.29], [0.93, 10.34, 2.64], [2.67, 5.13, 7.7], [10.73, 1.93, 0.24], [9.98, 3.89, 8.9], [3.48, 2.08, 7.35], [0.83, 8.01, 5.75], [2.87, 2.61, 4.58], [9.03, 1.22, 2.31], [10.0, 8.86, 8.08], [5.7, 1.21, 0.97], [1.75, 7.85, 8.64], [0.6, 2.33, 3.25], [0.65, 0.27, 5.29], [3.66, 6.88, 0.15], [7.99, 7.09, 3.8], [5.08, 7.19, 2.9], [4.76, 3.91, 6.47], [9.39, 4.29, 6.02], [4.55, 4.34, 9.46], [5.65, 8.97, 5.06], [4.73, 9.83, 2.55], [5.54, 2.12, 3.71], [9.58, 3.97, 1.74], [7.48, 3.22, 10.72], [6.34, 6.35, 10.6], [9.25, 1.63, 5.26], [3.44, 10.41, 4.61], [6.86, 8.89, 7.38], [0.86, 7.48, 1.04], [4.88, 4.75, 3.89], [2.05, 3.23, 9.51], [7.18, 8.71, 1.29], [3.76, 1.4, 10.11], [4.55, 7.6, 8.28], [1.18, 0.75, 8.37], [6.8, 3.07, 6.04], [2.23, 7.61, 3.25]], "Sn": [[5.41, 7.63, 1.04], [9.11, 5.36, 7.68], [2.06, 6.86, 6.79], [0.05, 1.38, 6.83], [3.87, 8.42, 3.94], [0.16, 7.49, 9.87], [3.97, 0.13, 0.97], [1.94, 0.89, 3.82], [4.84, 9.27, 7.01], [7.3, 7.87, 5.56], [5.54, 2.72, 10.34], [4.03, 3.2, 2.95], [5.51, 0.24, 4.17], [3.06, 4.92, 0.13], [2.74, 3.77, 6.18], [9.15, 5.26, 3.16], [3.31, 8.59, 9.64]]}}, "density": {"method": "The volume that VASP's r²SCAN+rVV10 gave after the learned potential's quench.", "known_error": "It was 4% from the measured density (root mean square) in 45 oxide glasses and dense films.", "g_per_cm3": 5.96}, "thermal_conductivity": {"method": "Calculated by the harmonic theory of Allen and Feldman, in r²SCAN+rVV10 without spin, by our plane-wave PAW DFT code. That relaxed the cell's atoms again at its volume, to 0.003 eV/Å, and found its force constants by perturbation theory, at 500 eV and Γ. They were interpolated to 4×4×4 wavevectors, with the long-ranged forces of the Born charges. A mode's diffusivity sums its couplings to the others by the heat flux, and we gave that sum's delta function a Gaussian's standard deviation of 1.1 meV, which is four spacings of the lower half of the modes. The modes have Bose–Einstein statistics, and the structure is frozen at every temperature. Anharmonicity, the long free paths of sound waves, any electrons' heat and a film's interfaces are left out.", "known_error": "It usually reads low, and it failed its check on films. For about 55 bulk oxide glasses at room temperature, it gave a median 0.8 of the measured value, and 0.65 to 1.1 for eight in ten. About a quarter of those were measured as diffusivities, which we multiplied by our own heat capacities. For 19 oxide and nitride films the median was 0.8 too, but that range was 0.5 to 1.6, and it predicted the changes between one laboratory's films no better than assuming none. In–Zn and In–Ga–Zn oxides read 0.45 to 0.75, and no oxide of Hf or Zr could be checked. Other temperatures are nearly unchecked, and the cold values can be much lower still, as Si₃N₄'s was at 100 K.", "at_300_k_w_per_m_k": 0.691, "along_x_y_and_z_at_300_k_w_per_m_k": [0.681, 0.686, 0.706], "by_temperature_w_per_m_k": {"100 K": 0.385, "150 K": 0.508, "200 K": 0.591, "250 K": 0.65, "300 K": 0.691, "400 K": 0.742, "500 K": 0.77, "600 K": 0.788}}, "dielectric_response": {"method": "Perturbation theory in r²SCAN+rVV10 by our DFT code, on a shifted 2×2×2 mesh, with the ions' part from the harmonic modes at Γ. One soft mode can dominate that part in a cell.", "known_error": "These weren't themselves checked against measurements. In 356 oxide cells both constants were a median 2% above those of a method in VASP, whose static constant erred by about 25% against measured oxides. That one was 1.6 to 1.8 times too high for five of nine films with much La or Zr, and only 0.4 to 0.6 of the four highest measured constants, those of Nb₂O₅, SrTa₂O₆, LaLuO₃ and a bismuth borate.", "electronic_dielectric_constant": 3.96, "static_dielectric_constant": 12.7, "mean_born_charges_e": {"Ge": 3.57, "In": 3.36, "O": -1.99, "Sn": 4.08}}, "run_times": ["r²SCAN+rVV10 relaxation, perturbation theory with a field and Allen–Feldman sums in our DFT code (96 atoms): 661 s on 16 vCPUs (AMD EPYC)."]}